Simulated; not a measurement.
{"formula": "Ba4SeS3", "space_group": "Cmmm", "property": "point defect", "of": {"defect": "Se vacancy"}, "method": {"name": "DD-RSH-CAM supercell at one k-point, with the atoms held where r²SCAN+rVV10 left them after a search in PBEsol, and corrected for its size", "program": "VASP 6.6.1, with our DFT code for the band gap and the permittivities, and pydefect 0.10.1 for the correction", "known_error": "Seven anion vacancies' levels were 0.2 eV from measured ones on average."}, "notes": ["Charges from +2 to 0 were calculated, in a supercell of 48 atoms whose images lie 12.1 Å apart. There, at one mean-value k-point, away from Γ, VASP relaxed five defect structures with PBEsol, and then, with r²SCAN+rVV10, the best at each charge that the defect held. A relaxation stops, often at its first step in the second functional, once it is predicted to gain under 4 meV more in the first or 8 meV in the second, and that gain is counted. One that runs out of steps may have up to 50 meV left. The size correction (after Kumagai and Oba) uses a static permittivity of 12.7.", "The remaining notes are on the crystal's structure and ground state.", "The gap in r²SCAN+rVV10 is typically 20 to 30% too narrow, by our tests."], "caution": "Some of these results are doubtful; see the notes after them.", "structure": {"cell": {"a": 9.118, "b": 12.894, "c": 4.558}, "sites": [["Ba", "4g", 0.2446, 0, 0], ["Ba", "4j", 0, 0.2473, 0.5], ["Se", "2c", 0.5, 0, 0.5], ["S", "2d", 0, 0, 0.5], ["S", "4e", 0.25, 0.25, 0]], "relaxed_in": "r²SCAN+rVV10", "starting_structure": "a calculated one from the Alexandria database"}, "values": {"host_band_gap_eV": 3.71, "stable_charges": [2, 1, 0], "further_charges_may_be_stable": true, "transition_levels": [{"charges": "+2/+1", "above_valence_band_eV": 2.26, "below_conduction_band_eV": 1.46}, {"charges": "+1/0", "above_valence_band_eV": 3.41, "below_conduction_band_eV": 0.31}]}, "ground_state": {"method": "r²SCAN+rVV10", "program": "our DFT code", "energy_above_hull_meV_per_atom": 5, "magnetic_order": "none"}, "notes_on_the_results": {"notes": ["VASP then ran DD-RSH-CAM on three of the defect's structures and on the perfect cell, with the atoms held. Those are the states that were stable in r²SCAN or might become so, and the hybrid hasn't tested any other charge. The valence-band top is the perfect cell's highest level, moved by r²SCAN's step from its k-point to the true top, and the gap of 3.7 eV is DD-RSH-CAM's by our DFT code. DD-RSH-CAM's share of exact exchange falls from 100% at short range to 22% at long range, which is the inverse of the crystal's electronic permittivity, and is half way between at 0.4 Å.", "As the Fermi level rises through the gap, the defect's charge goes from +2 to +1, then 0. (+2/+1) lies 2.26 eV above the valence-band top and 1.46 eV below the conduction-band bottom. (+1/0) lies 3.41 eV above the valence-band top and 0.31 eV below the conduction-band bottom. No negative state was found to be stable in the gap.", "Counting from the valence-band top, the study from r²SCAN+rVV10's energies, in HSE06's gap of 3.0 eV, has (+2/+1) at 1.60 eV; (+1/0) at 2.91 eV. That puts (+2/+1) 1.39 eV and (+1/0) 0.08 eV below HSE06's conduction-band bottom.", "At a charge of +2, its 6 nearest Ba (at first 3.26 Å away) move about 0.15 Å outwards. At a charge of +1, with one unpaired electron and 80% of the atoms' spin on six Ba, its 6 nearest Ba (at first 3.26 Å away) move about 0.05 Å outwards. At a charge of 0, its 6 nearest Ba (at first 3.26 Å away) move about 0.05 Å inwards.", "No run was made at a negative charge, since the search stops where PBEsol shows no level of the defect's own for more electrons, so such a state isn't ruled out."]}, "run_times": {"this_property": ["Our DFT code, r²SCAN DFPT permittivity and Born charges with their ground state (8 atoms, 54 k-points, further k-points of its own for the field's response): 15 s on 16 vCPUs (AMD EPYC).", "Our DFT code, RPA@r²SCAN dielectric matrix at one q-point with its ground state (8 atoms, 2 k-points, 1,118 empty bands, 150 eV screening cutoff): 30 s on 16 vCPUs (Intel Xeon).", "Our DFT code, DD-RSH-CAM single point (8 atoms, 45 k-points): 60 s on 16 vCPUs (Intel Xeon).", "Our DFT code, DD-RSH-CAM's screened stand-in single point with band energies (8 atoms, 45 k-points, bands at 3 k-points): 95 s on 16 vCPUs (Intel Xeon).", "Our DFT code, r²SCAN single point, 2 runs (8 atoms): 7 s (32 k-points) and 11 s (128 k-points) on 4 vCPUs (AMD EPYC).", "Our DFT code, r²SCAN single point with band energies, 2 runs (8 atoms, 32 k-points): 9 s (bands at 15 k-points) and 15 s (bands at 63 k-points) on 4 vCPUs (AMD EPYC).", "Our DFT code, HSE06 single point with band energies (8 atoms, 45 k-points, bands at 3 k-points): 53 s on 16 vCPUs (Intel Xeon).", "Our DFT code, r²SCAN single point with band energies (8 atoms, 105 k-points, bands at 4 k-points): 14 s on 4 vCPUs (Intel Xeon).", "Our DFT code, r²SCAN DFPT Γ-point phonons, permittivity and Born charges with their ground state (8 atoms, 54 k-points, further k-points of its own for the field's response): 37 s on 16 vCPUs (Intel Xeon).", "pydefect, finite-size charge corrections, 7 runs: 2 to 3 s each on 4 vCPUs, summing to 15 s.", "Its runs, timed or not, include those on the perfect crystal, and the semilocal search for the defect's structures."]}}